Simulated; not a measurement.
{"formula": "Mo2Cr21C6", "space_group": "Fm-3m", "property": "relaxed structure and formation energy", "method": {"name": "r²SCAN", "program": "dft", "known_error": "On magnetic metals in our tests, it missed measured formation enthalpies by 0.08 eV per atom and volumes by 2% on average. Its competing phases and elements may have used any of our builds. Put on one zero, their energies agreed within 0.13 meV per atom in nine of ten, but about one magnetic run in fifty ended in another state."}, "notes": ["A learned potential took the relaxation's first steps, and DFT finished it. No distortion of lower symmetry was looked for, except any that an order of spins or orbitals brings, so the crystal may be unstable against one.", "The hull is built from a list of measured and predicted phases of these elements, in the same method. Most of those were relaxed by a learned potential and then loosely by DFT, which in a few left the potential's cell as it was.", "In our tests the cohesive energies of 22 transition metals missed by 0.4 eV per atom on average, and a compound carries its elements' errors in proportion.", "The states at the Fermi level are averaged over about 0.1 eV.", "A label such as Cr1 counts that element's sites, in the structure's order.", "The formation energy is relative to bcc Mo, antiferromagnetic bcc Cr and graphite.", "Our list of phases has no other structure of this formula, so none was compared.", "The relaxed crystal is itself among the listed phases, one from the Materials Project.", "r²SCAN puts the magnetic metals Cr, Fe and Co too low in energy beside many of their compounds, so one that has been made can seem unstable, most of all where that element is among its competing phases. In our tests, the formation energies of CoSb, Co₂P, Zr₂Co, HfCo₂, FeGe, FeSi and Cr₃Si lay about 0.1 to 0.2 eV per atom above measured ones, but those of Pt's alloys with Cr or Fe (CrPt₃, FePt, FePt₃ and Fe₃Pt) lay about as far below.", "r²SCAN can give a metal moments that are too large, or that the real one lacks, and can choose the wrong order."], "caution": "Some of these results are doubtful; see the notes after them.", "values": {"formation_energy_eV_per_atom": 0.088, "energy_above_hull_meV_per_atom": 111, "cohesive_energy_eV_per_atom": 4.4, "band_gap_eV": 0.0, "states_at_fermi_level_per_eV_per_atom": 0.65, "unenhanced_sommerfeld_coefficient_mJ_per_K2_per_mol_of_atoms": 1.54, "density_g_per_cm3": 7.33, "volume_Å3_per_atom": 10.59, "magnetic_order": "ferrimagnetic", "kind_of_order_is_decided_in_this_method": false, "net_moment_μB_per_formula_unit": 1.24, "dimensions_of_bonding": 3, "is_polar": false, "nearest_neighbours_Å": {"Cr–C": 2.12, "Cr–Cr": 2.41, "Mo–Cr": 2.48}, "neighbours": {"Mo": "16 Cr (4 at 2.48 and 12 at 2.94 Å)", "Cr1": "12 Cr at 2.58 Å", "Cr2": "3 C at 2.12 Å, 1 Mo at 2.48 Å and 9 Cr (3 at 2.49 and 6 at 2.67 Å)", "Cr3": "2 C at 2.13 Å (152° apart), 10 Cr (1 at 2.41, 5 at 2.58 and 4 at 2.67 Å) and 2 Mo at 2.94 Å", "C": "8 Cr (4 at 2.12 and 4 at 2.13 Å) [CCr₈ square antiprism]"}, "lowest_mixture_of_other_formulas": [{"formula": "Cr", "share_of_atoms": 0.517}, {"formula": "Cr3C2", "space_group": "Pnma", "share_of_atoms": 0.345, "formation_energy_eV_per_atom": -0.004, "structure_is_from": "the Materials Project"}, {"formula": "MoC", "space_group": "P-6m2", "share_of_atoms": 0.138, "formation_energy_eV_per_atom": -0.159, "structure_is_from": "the Materials Project"}], "energy_above_that_mixture_meV_per_atom": 111}, "structure": {"cell": {"a": 10.709}, "sites": [["Mo", "8c", 0.25, 0.25, 0.25], ["Cr", "4a", 0, 0, 0], ["Cr", "32f", 0.384, 0.384, 0.384], ["Cr", "48h", 0, 0.1703, 0.1703], ["C", "24e", 0.2732, 0, 0]], "relaxed_in": "r²SCAN", "before_relaxation": {"source": "a calculated one from the Materials Project", "space_group": "Fm-3m", "cell": {"a": 10.575}, "sites": [["Mo", "8c", 0.25, 0.25, 0.25], ["Cr", "4a", 0, 0, 0], ["Cr", "32f", 0.3839, 0.3839, 0.3839], ["Cr", "48h", 0, 0.1694, 0.1694], ["C", "24e", 0.2758, 0, 0]]}}, "notes_on_the_results": {"notes": ["Through its 3 C, Cr2 shares edges with 3 Cr, and corners with 15 Cr (Cr–C–Cr 78 to 142°). Through its 2 C, Cr3 shares corners with 14 Cr (Cr–C–Cr 74 to 142°). That count leaves out Mo.", "The magnetic order is undecided, since the lowest states are too close to rank with confidence.", "In its magnetic order, a distortion strains the crystal by up to 0.2% and shifts atoms by up to 0.05 Å, which is averaged out in the structure that is given."]}, "run_times": {"relaxation_and_ground_state": ["The learned potential PET-OMat, first guess at the structure, which DFT may not use (29 atoms): 13 s on 4 vCPUs (AMD EPYC).", "r²SCAN single point, 29 runs (29 atoms): from 27 s to 47 min (both of those: 6×6×6 k-mesh, spin-polarised, light settings) on 4 vCPUs, summing to 3.3 h.", "r²SCAN single point, 32 runs (29 atoms, spin-polarised): from 9 s (5×5×5 k-mesh, light settings) to 13 min (6×6×6 k-mesh, light settings) on 16 vCPUs, summing to 68 min.", "r²SCAN single point, 5 runs (29 atoms, spin-polarised): from 5 s (5×5×5 k-mesh, light settings) to 12 s (7×7×7 k-mesh) on one H100 GPU, summing to 41 s.", "r²SCAN relaxation, 7 runs (29 atoms, 5×5×5 k-mesh, spin-polarised): from 13 s (4 steps) to 12 min (15 steps) on 16 vCPUs (AMD EPYC), summing to 33 min.", "r²SCAN single point, 4 runs (spin-polarised, light settings): from 18 min to 57 min (both of those: 29 atoms, 6×6×6 k-mesh) on 4 vCPUs, summing to 2.1 h.", "r²SCAN single point, 18 runs (29 atoms, spin-polarised): from 88 s (5×5×5 k-mesh, light settings) to 15 min (6×6×6 k-mesh, light settings) on 16 vCPUs, summing to 2.0 h.", "r²SCAN single point, 3 runs (29 atoms, 6×6×6 k-mesh, spin-polarised, light settings): 1.9 to 5.1 min each on one H100 GPU, summing to 9.3 min.", "r²SCAN single point, 5 runs (29 atoms, 6×6×6 k-mesh, spin-polarised, light settings): 5.2 to 10 min each on 32 vCPUs (AMD EPYC), summing to 41 min.", "r²SCAN single point, with its SCF unconverged (29 atoms, 3×3×3 k-mesh, spin-polarised): 12 min on 4 vCPUs (Intel Xeon 6975P-C).", "r²SCAN single point with band energies, 2 runs (29 atoms, 7×7×7 k-mesh, spin-polarised): 5.4 min (bands at 211 k-points) and 7.1 min (bands at 210 k-points) on 16 vCPUs (AMD EPYC).", "Together these used 106 vCPU-hours and 10 min of an H100."]}}